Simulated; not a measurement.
{"property": "capture of carriers at a defect's level", "host": "monoclinic HfO₂", "formula": "HfO2", "space_group": "P2_1/c", "defect": "N on a site of O next to Y on a site of Hf", "symbol": "N_O–Y_Hf", "level": "(+1/0)", "lies_on": "site 1 of O's 2 kinds (4 Hf at a mean 2.20 Å in the crystal)", "method": "Every value is calculated by DFT, and not measured, in our plane-wave PAW DFT code. Each is under its method's name: the screened hybrid HSE06; DD-r²SCAN, which is r²SCAN with a share of 1/ε∞ = 0.22 of unscreened exact exchange; the middle-range hybrid HISS; or plain r²SCAN, whose gap is too narrow. The cell has 144 sites, on r²SCAN's lattice, with one mean-value k-point and smooth cutoffs centred on 510 eV (HSE06 and HISS) and 540 eV (DD-r²SCAN and r²SCAN). Each charge's start came from a search of many sites, shapes and spins in r²SCAN and HSE06, on an earlier build. HSE06 relaxed those starts. To find two states that a downhill path joins, one charge's structure is then given the other charge and relaxed. Each method relaxed both states at those spins, and followed each along the line through the minima, with closed shells kept unpolarised. Lower electronic states were searched for at both minima's structures, and not at the other points. The points take a looser SCF tolerance than the default, which moved a test's energy by under 0.2 meV. Where the carrier leaves its orbital on the defect, the difference of the two curves is extended as a straight line. Levels have Kumagai and Oba's correction (Phys. Rev. B 89, 195205), and count from that method's own band edges. The ions beyond the cell are added, as a second vibration that a point charge displaces, to the relaxation energies, Huang–Rhys factors, light, barriers and cross-sections. Cross-sections follow Alkauskas, Yan and Van de Walle (Phys. Rev. B 90, 075202), on each method's anharmonic curves. All take HSE06's electron–phonon coupling with the bands within 26 meV of the edge, uncorrected for the cell's charge, and a point charge's Sommerfeld factor at HSE06's harmonic mean mass. That analysis is by our own code. There is no spin–orbit coupling, dispersion term, vibrational entropy or narrowing of the gap by vibrations.", "lab_check": {"result": "This kind missed most of the marks that were set before it was compared with measurements. Only its levels passed. The figures are HSE06's, mostly for Si, Ge and GaN, and no gate oxide or silicon nitride was checked.", "levels": "Passed in HSE06 and DD-r²SCAN, and missed in the other two. 55 of 57 were found, and missed by 0.13 eV on average (10% of the gap), and by up to 0.67. DD-r²SCAN's missed by 0.13, HISS's by 0.18 and r²SCAN's by 0.28. Differences within a host missed by 0.14 eV, which is 90% of their mean size, though those over 0.2 eV had the right sign in 93% of pairs. The only three in oxides (Ga₂O₃ and ZnO) were all about 0.4 eV too shallow (34 to 71% of their depth). HSE06's gaps of GaN and AlN are 8% too narrow, and the other hybrids' 5 to 16% too wide. Oxides' gaps may be further off.", "relaxation_energies": "Missed. 20 were too large by 0.17 eV on average (53% of the measured mean), as an offset and not a factor, and the other hybrids' were larger still. In GaN about 0.07 eV of that comes from how the measured ones are defined. Changes within a host were good to 28%, and those over 0.1 eV had the right sign in 96% of pairs. Ten phonon energies were 37% too low, largely as they leave out the ions beyond the cell.", "light": "Missed. All 16 energies were too low, by 0.45 eV on average (17%; DD-r²SCAN's missed by 12% and HISS's by 11%) and by up to 1.3 in ZnO, though changes over 0.2 eV within a host all had the right sign. Ten widths in GaN were within 11% on average, but their order was unreliable.", "cross_sections": "Missed badly. 30 of 44 got a value. The 16 that release under three times their relaxation energy were off by a median factor of 10, and by up to 10⁵. The other 14 were off by a median factor of about 6,000, and by up to 10¹⁰ or more, nearly all too low, as were all 7 at attractive centres.", "barriers": "Missed. The cross-sections' own had a value for only 11, which missed by 0.02 eV on average, or as much as their size. Of the 16 classical barriers on the curves, 8 were under 0.1 eV, and the rest were 0.12 to 2.3 eV. So a high barrier or a small cross-section here doesn't show that the real capture is slow."}, "known_error": "A random sample, of 69 levels of 25 defects, was repeated in HSE06 in a cell about twice as large, at one k-point. In gaps over 2 eV the levels moved by 0.3% of the gap on average, the relaxation energies by 1.5% of their mean and the barriers by 5% of theirs. In narrower gaps those were 1.3%, 7% and 27%, the last mostly in a few cases. Cross-sections typically moved under twofold, but at worst by over 10⁵ (in Ge). By the later, fuller set of those repeats, about one in nine distances between the minima, and one in seven Huang–Rhys factors, moved by 10% or more. Searching 26 crossings in all coordinates changed their barriers by about 20% of their mean, and lowered 5 by over 0.1 eV. In a small cell, VASP's HSE06 repeated 172 sums of the two relaxation energies to 0.3% of their mean in the wider gaps, and to 0.5% in the narrower. In one more it ended in another electronic state, and was 55% higher. A barrier that rests on an extended curve is rough. Searching 61 defects again, with three times the random moves, found a lower state at 7 of their 183 stable charges (4%).", "definitions": "Q is the mass-weighted distance along the straight line from the higher charge's minimum (x = 0) to the lower's (x = 1). A charge's relaxation energy is its energy at the other's structure above its own minimum. Its phonon energy is from the cell's curvature along Q about that minimum, and its Huang–Rhys factor counts the phonons in its relaxation. A barrier on the curves is the least classical energy at which the two states meet, with the carrier at its band's edge. Tunnelling or a crossing off the line can make a real activation energy far lower, and a repulsive centre's field adds to it. Marcus's is (released − λ)²/4λ, for the mean relaxation energy λ, where the two are within twofold. A capture is inverted if it releases more than the final charge's relaxation energy. Light's energies are vertical ones, between the level and that band's edge. They're given where they lie in the gap and both charges keep the carrier on the defect, and don't show that it glows. A width is at half height, for a Gaussian. It takes one vibration along the line for all those in the cell, and so is narrower than they would give wherever soft and stiff ones both take part. A cross-section is for direct capture by many phonons alone, into one final structure, and is the coefficient over √(3kT/m), with the density-of-states mass. It leaves out capture through excited or hydrogen-like states, other vibrations, Auger capture and light, so a real one can be far larger. The carrier is taken to be in its band, though many oxides trap holes by themselves. A host's atom between the sites, with an empty site beside it, has sometimes just swung aside by about 1 Å, with its bonds whole. A small v is a vacancy.", "notes_with_values_in_HSE06_unless_they_name_another_method": ["In this host HSE06 traps a hole with no defect, about 0.11 eV from its band's edge. So a defect binds one only by as much as its level is deeper than that.", "Some of these results are doubtful; see the notes after them."], "band_gap_eV": {"HSE06": 5.72, "DD-r²SCAN": 6.58, "HISS": 6.58, "r²SCAN": 4.59}, "level_above_valence_band_eV": {"HSE06": 1.51, "DD-r²SCAN": 1.97, "HISS": 2.06, "r²SCAN": 0.77}, "distance_between_the_minima_u½Å": {"HSE06": 3.42, "DD-r²SCAN": 3.47, "HISS": 3.44, "r²SCAN": 3.36}, "longest_move_of_an_atom_Å": {"HSE06": 0.24, "DD-r²SCAN": 0.25, "HISS": 0.24, "r²SCAN": 0.24}, "part_of_each_relaxation_energy_from_ions_beyond_the_cell_eV": 0.28, "states": [{"charge": 1, "net_spin_μB": 1, "structure_in_HSE06": "One N lies 0.74 Å from a 4-fold site of O, with 1 O at 1.36 Å, 3 Hf at 2.13 to 2.58 Å and 1 Y at 2.59 Å. One Y lies on a 7-fold site of Hf, with 6 O at 2.15 to 2.35 Å and 1 N at 2.59 Å. Those two atoms are 2.59 Å apart.", "relaxation_is_a_rough_one_from_an_extended_curve_in": "r²SCAN", "relaxation_energy_eV": {"HSE06": 1.4, "DD-r²SCAN": 1.47, "HISS": 1.55, "r²SCAN": 1.16}, "phonon_energy_meV": {"HSE06": 30, "DD-r²SCAN": 30, "HISS": 31, "r²SCAN": 29}, "Huang_Rhys_factor": {"HSE06": 41.0, "DD-r²SCAN": 43.0, "HISS": 44.0, "r²SCAN": 34.0}}, {"charge": 0, "net_spin_μB": 0, "structure_in_HSE06": "One N lies 0.52 Å from a 4-fold site of O, with 1 O at 1.52 Å, 3 Hf at 2.10 to 2.29 Å and 1 Y at 2.44 Å. One Y lies on a 7-fold site of Hf, with 6 O at 2.16 to 2.35 Å and 1 N at 2.44 Å. Those two atoms are 2.44 Å apart.", "relaxation_energy_eV": {"HSE06": 1.5, "DD-r²SCAN": 1.55, "HISS": 1.6, "r²SCAN": 1.39}, "phonon_energy_meV": {"HSE06": 30, "DD-r²SCAN": 30, "HISS": 31, "r²SCAN": 29}, "Huang_Rhys_factor": {"HSE06": 44.0, "DD-r²SCAN": 46.0, "HISS": 46.0, "r²SCAN": 42.0}}], "electron_capture": {"reaction": "N_O–Y_Hf(+1) + e⁻ → N_O–Y_Hf(0)", "centre": "attractive", "energy_released_eV": {"HSE06": 4.21, "DD-r²SCAN": 4.61, "HISS": 4.52, "r²SCAN": 3.82}, "Marcus's_barrier_eV": {"HSE06": 1.31, "DD-r²SCAN": 1.6, "HISS": 1.38, "r²SCAN": 1.26}, "emitted_light_eV": {"HSE06": 2.71, "DD-r²SCAN": 3.06, "HISS": 2.92, "r²SCAN": 2.42}, "its_width_at_0_K_eV": {"HSE06": 0.57, "DD-r²SCAN": 0.58, "HISS": 0.59, "r²SCAN": 0.56}, "absorbed_light_that_frees_the_carrier_eV": {"HSE06": 5.61, "DD-r²SCAN": 6.08, "HISS": 6.06}, "doubts_on_the_cross_section": "An attractive centre often captures much faster through its hydrogen-like states.", "direct_multiphonon_cross_section_at_300_K_cm²": {"HSE06": "under 1e-24", "DD-r²SCAN": "under 1e-24", "HISS": "under 1e-24", "r²SCAN": "under 1e-24"}, "in_HSE06": {"coupling_eV_per_u½Å": 0.02, "coupling_taken_at": "N_O–Y_Hf(0)", "Sommerfeld_factor_at_300_K": 10.0}}, "hole_capture": {"reaction": "N_O–Y_Hf(0) + h⁺ → N_O–Y_Hf(+1)", "centre": "neutral", "energy_released_eV": {"HSE06": 1.51, "DD-r²SCAN": 1.97, "HISS": 2.06, "r²SCAN": 0.77}, "barrier_rests_on_an_extended_curve_in": "HSE06, DD-r²SCAN and r²SCAN", "barrier_on_the_curves_eV": {"HSE06": 0.0, "DD-r²SCAN": 0.05, "HISS": 0.05, "r²SCAN": 0.04}, "Marcus's_barrier_eV": {"HSE06": 0.0, "DD-r²SCAN": 0.04, "HISS": 0.04, "r²SCAN": 0.05}, "emitted_light_eV": {"HSE06": 0.11, "DD-r²SCAN": 0.5, "HISS": 0.51}, "absorbed_light_that_frees_the_carrier_eV": {"HSE06": 3.01, "DD-r²SCAN": 3.52, "HISS": 3.66, "r²SCAN": 2.16}, "direct_multiphonon_cross_section_at_300_K_cm²": {"HSE06": 9.4e-16, "DD-r²SCAN": 2.7e-16, "HISS": 2.6e-16, "r²SCAN": 2.1e-16}, "its_range_among_the_hybrids_in_decades": 0.6, "in_HSE06": {"coupling_eV_per_u½Å": 0.0049, "coupling_taken_at": "N_O–Y_Hf(+1)", "Sommerfeld_factor_at_300_K": 1.0, "coefficient_at_300_K_cm³_per_s": 6.2e-09, "cross_section_cm²": {"150 K": 1.4e-15, "450 K": 6.9e-16}, "its_activation_energy_near_300_K_eV": -0.02}}, "agreement_between_methods": {"the_level_lies": {"in the gap's lower half": "HSE06, DD-r²SCAN, HISS and r²SCAN"}, "the_lower_barrier_on_the_curves_is": {"the hole's": "HSE06, DD-r²SCAN, HISS and r²SCAN"}, "the_electron's_capture_is": {"inverted": "HSE06, DD-r²SCAN, HISS and r²SCAN"}, "the_hole's_capture_is": {"inverted": "HSE06, DD-r²SCAN and HISS", "not inverted": "r²SCAN"}, "range_of_λ_among_the_hybrids_as_percent_of_its_mean": 8}, "atoms_in_HSE06": {"orbital_that_takes_the_carrier": "By Löwdin's projections at x = 0.5 and one k-point, which can make like atoms differ, it has 51% on N1 (mostly p) and 25% on O1 (mostly p), and 1% on the half of the atoms that is furthest from the defect.", "bonds_and_near_distances_that_change_most_Å_from_+1_to_0": ["Hf3–O1 3.262 → 2.969", "Hf3–N1 2.581 → 2.294", "O1–N1 1.356 → 1.519", "N1–Y1 2.593 → 2.444", "Hf3–O10 1.969 → 2.061", "Hf1–O1 2.223 → 2.153"], "columns": "atom | place at x = 0, in Å from the defect's middle | move to x = 1, in Å | moments at x = 0 and 1, in μB | Bader charges likewise", "nearest_atoms": ["N1 | -0.66 -0.77 -0.81 | 0.24 -0.05 0.02 | 0.53 0.00 | -0.65 -1.08", "Y1 | 0.66 0.77 0.81 | -0.03 -0.03 -0.04 | 0.02 0.00 | 2.26 2.26", "O1 | -1.84 -1.08 -1.39 | 0.13 -0.15 -0.08 | 0.29 0.00 | -0.78 -0.95", "Hf1 | -1.66 -1.99 0.63 | 0.06 0.08 -0.07 | 0.01 0.00 | 2.71 2.71", "O2 | 2.46 -0.35 1.16 | 0.00 0.01 -0.01 | 0.00 0.00 | -1.37 -1.37", "O3 | 1.89 2.39 0.07 | 0.00 -0.01 -0.01 | 0.00 0.00 | -1.36 -1.36", "Hf2 | -1.03 0.61 -2.46 | -0.01 -0.07 0.09 | 0.01 0.00 | 2.72 2.72", "O4 | 1.45 1.48 2.77 | -0.01 -0.01 0.00 | 0.00 0.00 | -1.36 -1.36", "O5 | -0.97 1.94 1.84 | -0.01 0.00 0.00 | 0.00 0.00 | -1.41 -1.42", "O6 | -0.47 -0.87 2.07 | 0.00 0.01 0.02 | 0.00 0.00 | -1.41 -1.41", "O7 | -0.45 1.91 -0.92 | -0.01 0.04 0.00 | 0.02 0.00 | -1.41 -1.41", "Hf3 | 1.15 -2.30 -1.84 | -0.09 0.05 0.03 | 0.04 0.00 | 2.73 2.75", "O8 | -0.47 -3.35 -0.77 | 0.01 -0.10 0.00 | 0.02 0.00 | -1.40 -1.40", "O9 | 0.48 -0.74 -3.22 | 0.02 0.01 -0.06 | 0.01 0.00 | -1.41 -1.41", "O10 | 2.31 -3.73 -2.52 | -0.03 -0.01 0.01 | 0.01 0.00 | -1.34 -1.36"]}, "curves_in_HSE06": {"columns": "x | Q in u½Å | the cell's energy in eV above its own minimum, of N_O–Y_Hf(+1) | of N_O–Y_Hf(0). Brackets mark a point that the curve leaves out, as one charge's electrons are changing their state there or before it, and a dash one that wasn't obtained.", "points": ["-1.33 | -4.57 | 2.621 | 6.793", "-1.00 | -3.43 | 1.417 | 4.963", "-0.67 | -2.31 | 0.615 | 3.441", "-0.34 | -1.17 | 0.151 | 2.194", "0.00 | 0.00 | 0.000 | 1.216", "0.25 | 0.86 | 0.077 | 0.683", "0.50 | 1.71 | 0.298 | 0.304", "0.75 | 2.57 | 0.651 | 0.076", "1.00 | 3.42 | 1.117 | 0.000", "1.34 | 4.58 | (1.694) | 0.142", "1.69 | 5.80 | – | 0.606", "2.05 | 7.01 | – | 1.409", "2.41 | 8.26 | – | 2.612"]}, "host_crystal": {"primitive_cell_Å": ["5.1136 0.0000 -0.0068", "0.0000 5.1816 0.0000", "-0.8647 0.0000 5.2237"], "supercell_matrix": [[-1, 2, -1], [1, 2, 1], [2, -1, -1]], "nearest_image_Å": 12.4, "means_over_directions_in_r²SCAN": {"optical_permittivity": 4.55, "static_permittivity": 17.6, "mean_longitudinal_optical_phonon_meV": 83}, "masses_of_one_band_and_valley_in_HSE06": {"electron": {"density_of_states": 1.6, "harmonic_mean": 1.3}, "hole": {"density_of_states": 3.1, "harmonic_mean": 2.7}}}, "notes_on_the_results": {"notes_with_values_in_HSE06_unless_they_name_another_method": ["This N_O–Y_Hf(+1) lies 0.57 eV above the lowest that was found at that charge, which lies on site 2 of O's 2 kinds (3 Hf at a mean 2.08 Å in the crystal). The level between the two charges' lowest states, which needs a change of site, is at 2.08 eV from the valence band's edge.", "N_O–Y_Hf(0) is never the lowest charge (a negative U), by at least 0.02 eV: +1 and -2 are equal at 2.06 eV from the valence band's edge, though their lowest states and its own aren't all on one kind of site."]}, "run_times": ["HSE06 relaxation and search for lower electronic states in our DFT code, 4 runs (144 atoms): 31 to 37 s each on one H100.", "HSE06 in our DFT code: both charges' relaxations, the points of both curves, and the searches for lower electronic states (144 atoms): 239 s on one H100.", "HSE06 relaxation of the perfect supercell, and band edges in the primitive cell, in our DFT code (144 atoms): 19 s on one H200.", "HSE06 electron–phonon couplings with the band edges in our DFT code (144 atoms): 167 s on one H100.", "DD-r²SCAN in our DFT code: both charges' relaxations, the points of both curves, and the searches for lower electronic states (144 atoms): 265 s on one H100.", "DD-r²SCAN relaxation of the perfect supercell, and band edges in the primitive cell, in our DFT code (144 atoms): 17 s on one H200.", "HISS in our DFT code: both charges' relaxations, the points of both curves, and the searches for lower electronic states (144 atoms): 462 s on one H100.", "HISS relaxation of the perfect supercell, and band edges in the primitive cell, in our DFT code (144 atoms): 49 s on one H200.", "r²SCAN in our DFT code: both charges' relaxations, the points of both curves, and the searches for lower electronic states (144 atoms): 1,059 s on 32 vCPUs (Intel Xeon 6975P-C).", "r²SCAN relaxation of the perfect supercell, and band edges in the primitive cell, in our DFT code (144 atoms): 20 s on 32 vCPUs (AMD EPYC)."]}